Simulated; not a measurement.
{"formula": "SrCuSeF", "space_group": "P4/nmm", "property": "electronic permittivity and Born charges", "method": {"name": "HSE06 perturbation theory, with the ions held, on the structure from r²SCAN", "program": "dft", "known_error": "In our tests of HSE06 on 19 crystals without moments, the electronic permittivity was typically 2% from the measured one, and at worst 35% too low."}, "notes": ["The indices and the reflectance, at normal incidence, hold well below the gap and above the vibrations, and the polarisability is by Clausius and Mossotti's relation. A single permittivity is a mean over directions, and the single index and the reflectance follow from the mean electronic permittivity. The principal indices are listed lowest first, and the birefringence is their spread.", "Tensors have x along a and y in the plane of a and b, and a Born tensor is that of the atom at its site's listed position, with a row for each direction of the field.", "The structure's stability wasn't tested in HSE06.", "The remaining notes are on the crystal's structure and ground state.", "r²SCAN puts Cu's and Ag's filled d levels too high, so such a compound's gap is typically 0.6 to 1.1 eV too narrow, and can close."], "structure": {"origin_choice": 2, "cell": {"a": 4.051, "c": 8.842}, "sites": [["Sr", "2c", 0.25, 0.25, 0.3392], ["Cu", "2a", 0.75, 0.25, 0], ["Se", "2c", 0.25, 0.25, 0.8317], ["F", "2b", 0.75, 0.25, 0.5]], "relaxed_in": "r²SCAN", "starting_structure": "a calculated one from the Materials Project"}, "values": {"electronic_permittivity": 4.97, "refractive_index": 2.23, "principal_refractive_indices": [2.002, 2.333, 2.333], "birefringence": 0.331, "reflectance_below_the_gap": 0.145, "electronic_polarisability_Å3_per_formula_unit": 9.86, "electronic_permittivity_tensor": [[5.44, 0, 0], [0, 5.44, 0], [0, 0, 4.01]], "born_charges_e": [{"site": "Sr", "mean": 2.81, "tensor": [[2.62, 0, 0], [0, 2.62, 0], [0, 0, 3.19]]}, {"site": "Cu", "mean": 0.81, "tensor": [[1.02, 0, 0], [0, 1.02, 0], [0, 0, 0.39]]}, {"site": "Se", "mean": -1.98, "tensor": [[-2.3, 0, 0], [0, -2.3, 0], [0, 0, -1.32]]}, {"site": "F", "mean": -1.65, "tensor": [[-1.34, 0, 0], [0, -1.34, 0], [0, 0, -2.26]]}]}, "ground_state": {"method": "r²SCAN", "program": "dft", "energy_above_hull_meV_per_atom": 0, "magnetic_order": "none"}, "run_times": {"this_property": ["HSE06 single point (8 atoms, 32 k-points): 22 s on 16 vCPUs (Intel Xeon).", "HSE06 DFPT permittivity and Born charges with their ground state (8 atoms, 32 k-points, 400-point k-mesh for the field's response in a reduced basis, 18-point k-mesh for the exact exchange in that response): 5.0 min on 32 vCPUs (AMD EPYC).", "Together these used 2.8 vCPU-hours."]}}